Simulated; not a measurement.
{"formula": "NH4K5Zn4Sn5S17", "space_group": "I-4m2", "property": "orbital make-up of the electronic states", "method": {"name": "r²SCAN+rVV10, with Löwdin's projections of the states", "program": "our DFT code", "known_error": "In our tests on 61 crystals, our DFT code and VASP agreed within 0.05 eV on a centre and 1 point on a share nine times in ten, but another choice of orbitals often changes a share by 10 to 60% of itself, and typically moves a centre by 0.1 eV, or by 0.3 for an early metal's d and 0.7 for a metal's p."}, "notes": ["Our DFT code projects the states on free atoms' orbitals, made orthogonal by Löwdin's method, and our own script averages over energy, so counts and shares are approximate.", "A shell's centre is the mean energy of the middle 80% of its filled states, over all its element's atoms, and its marks are the means around their 10% and 90% points. Its count includes its share of the bonds, so a formally empty shell has one too.", "In our tests against measurement (in arXiv:1505.05245 and arXiv:2007.11150), r²SCAN put the d states of Zn and Cd 1.6 to 3.2 eV too high.", "Energies are from the valence-band top, and states are counted down to −12 eV, or −17 for K 3p, Zn 3d and Sn 5s. A shell may have gaps between its marks, so its centre is a mean and needn't be a level. Weight in a distant band can pull a mark far out, and the centre too.", "The shares of the highest filled and the lowest empty state are means over any states that are degenerate with them. Those within 0.3 eV can differ, since a flatter band nearby can outweigh that state.", "The rest of the states lies in shells that aren't named, such as most elements' outer s, or in no orbital, as between the atoms. Most metals' empty p shells aren't projected on, so their neighbours' counts and shares take in part of that weight.", "These states are calculated without spin–orbit coupling, which would split Sn 5p.", "The remaining notes are on the crystal's structure and ground state.", "The gap in r²SCAN+rVV10 is typically 20 to 30% too narrow, by our tests."], "caution": "Some of these results are doubtful; see the notes after them.", "values": {"filled_shells": {"K 3p": {"electrons_per_atom": 6.0, "centre_eV": -12.5, "lower_mark_eV": -12.7, "upper_mark_eV": -12.1}, "Zn 3d": {"electrons_per_atom": 10.0, "centre_eV": -5.77, "lower_mark_eV": -6.2, "upper_mark_eV": -5.0}, "Sn 5s": {"electrons_per_atom": 1.2, "centre_eV": -8.14, "lower_mark_eV": -13.2, "upper_mark_eV": -5.3}, "Sn 5p": {"electrons_per_atom": 1.7, "centre_eV": -4.45, "lower_mark_eV": -11.7, "upper_mark_eV": -2.1}, "N 2p": {"electrons_per_atom": 4.2, "centre_eV": -10.07, "lower_mark_eV": -10.2, "upper_mark_eV": -10.0}, "H 1s": {"electrons_per_atom": 0.4, "centre_eV": -10.07, "lower_mark_eV": -10.2, "upper_mark_eV": -9.6}, "S 3p": {"electrons_per_atom": 4.9, "centre_eV": -1.78, "lower_mark_eV": -4.6, "upper_mark_eV": -0.3}}, "shares_within_0.3_eV_of_the_valence_band_top_percent": {"S 3p": 95, "Zn 3d": 2, "the rest": 2}, "shares_within_0.3_eV_of_the_conduction_band_bottom_percent": {"S 3p": 36, "Sn 5s": 27, "H 1s": 5, "Sn 5p": 2, "the rest": 29}, "shares_of_the_highest_filled_state_percent": {"S 3p": 98, "Zn 3d": 1, "the rest": 1}, "shares_of_the_lowest_empty_state_percent": {"S 3p": 32, "Sn 5s": 26, "H 1s": 7, "Sn 5p": 2, "the rest": 33}}, "structure": {"cell": {"a": 13.813, "c": 9.343}, "sites": [["K", "2a", 0, 0, 0], ["K", "8g", 0.2636, 0.2636, 0], ["Zn", "8i", 0.1386, 0, 0.3583], ["Sn", "2c", 0, 0.5, 0.25], ["Sn", "8i", 0.224, 0, 0.7285], ["N", "2d", 0, 0.5, 0.75], ["H", "8i", 0.44, 0, 0.1855], ["S", "2b", 0, 0, 0.5], ["S", "8i", 0.2825, 0, 0.4886], ["S", "8i", 0.3585, 0, 0.9022], ["S", "16j", 0.1363, 0.1428, 0.7872]], "relaxed_in": "r²SCAN+rVV10", "starting_structure": "a measured one from the Crystallography Open Database"}, "ground_state": {"method": "r²SCAN+rVV10", "program": "our DFT code", "energy_above_hull_meV_per_atom": 17, "magnetic_order": "none"}, "notes_on_the_results": {"notes": ["What a shell has below the lowest energy that is counted, as in the 2s bands of N, O and F, is left out, so its count can be short. That limit may run through a band here, so the marks and centres of Sn 5p, N 2p and H 1s may depend on it.", "The highest energy at which K 3p holds most of the states is −12.39 eV, and the next band begins 0.10 eV above that."]}, "run_times": {"this_property": ["Our DFT code, r²SCAN+rVV10 single point with density of states (36 atoms, 4×4×4 k-mesh, 7×7×7 k-mesh for the density of states): 2.8 min on 16 vCPUs (AMD EPYC)."]}}